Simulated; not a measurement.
{"formula": "La2Ni2Al", "space_group": "C2/c", "property": "surface energy and work function", "of": {"face": "(1 1 0)", "terminations": ["2 La, with Ni at 1.13 Å beneath it as cut", "Ni, with La at 0.31 Å beneath it as cut"]}, "method": {"name": "r²SCAN on a slab", "program": "dft", "known_error": "In our r²SCAN tests, work functions were 0.2 eV too low on average and up to 0.7 (37 faces of 16 crystals), and five elements' mean surface energies within 21% of measurement; compounds' are untested."}, "notes": ["The slab has no spin, so any moment that Ni would take up at the face is left out.", "The surface stress is rough: in our test on one face of a metal, it went from 0.8 to 1.9 N/m with the mesh and the thickness.", "The cut breaks 18.4 La–Ni (2.89 to 3.15 Å), 13.8 La–Al (3.25 to 3.42 Å), 9.2 La–La (3.58 to 3.62 Å) and 2.3 Ni–Ni (2.64 Å) bonds per nm², for the two new faces together.", "The slab's two sides differ, so its energy and stress are their means, and any pair of numbers is in the order of the terminations.", "The slab is bare and stoichiometric. A learned potential (PET-OMat) chose its cut and starting positions, from which r²SCAN relaxed it, with its middle held. A reconstruction may have been missed, and no other thickness was tried."], "caution": "Some of these results are doubtful; see the notes after them.", "values": {"mean_surface_energy_J_per_m2": 1.01, "work_function_eV": [2.62, 2.95], "mean_tensile_surface_stress_averaged_over_directions_N_per_m": 1.5, "outer_atoms_move_out_from_slab_middle_A": [{"La": -0.13}, {"Ni": -0.64}]}, "structure": {"cell": {"a": 9.613, "b": 5.607, "c": 7.998, "beta": 104.87}, "sites": [["La", "8f", 0.1469, 0.1539, 0.1475], ["Ni", "8f", 0.1312, 0.3668, 0.5027], ["Al", "4e", 0, 0.636, 0.25]], "relaxed_in": "r²SCAN", "starting_structure": "a calculated one from the Alexandria database", "slab": {"atoms": 30, "thickness_A": 14.4, "surface_cell": {"a": 5.56, "b": 8.0, "gamma": 102.8}}}, "ground_state": {"method": "r²SCAN", "program": "dft", "energy_above_hull_meV_per_atom": 15, "magnetic_order": "none"}, "notes_on_the_results": {"notes": ["Relaxing moves Ni atoms by up to 1.0 Å, so the values are of a face that has rearranged, and may no longer end as it was cut.", "Another cut of this face gives 0.96 J/m²."]}, "run_times": {"this_property": ["The learned potential PET-OMat, first guess at the structure, which DFT may not use (10 atoms): 10 s on 4 vCPUs (AMD EPYC).", "The learned potential PET-OMat, screening and relaxations of candidate slabs, 3 runs (at most 112 atoms): from 38 s (1 face) to 3.8 min (15 faces) on 16 vCPUs (Intel Xeon), summing to 5.3 min.", "r²SCAN relaxation in a fixed cell, 6 runs (cell with vacuum): from 35 s (30 atoms, 35 k-points, 5 steps) to 4.3 min (40 atoms, 28 k-points, 6 steps) on 16 vCPUs, summing to 10 min.", "r²SCAN single point, 11 runs: from 16 s (10 atoms, 900 k-points) to 3.1 min (20 atoms, 540 k-points) on 16 vCPUs, summing to 14 min.", "Together these used 7.9 vCPU-hours.", "These runs were for 6 cuts of its faces together."]}}